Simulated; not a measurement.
{"formula": "Sr(OH)Cl·4H2O", "space_group": "P-1", "property": "refractive index and optical absorption", "method": {"name": "r²SCAN+rVV10 by independent particles, moved to HSE06's gap, without excitons, local fields, phonons or spin–orbit coupling", "program": "dft", "known_error": "In our tests on 54 crystals with direct gaps over 1.2 eV, it missed the refractive index measured below the gap by 3% on average, while Abbe numbers were about a quarter too high, and absorption near the edge was often only half the measured."}, "notes": ["Local fields would lower the index and the absorption most for light polarised perpendicular to its layers. In our tests on four layered semiconductors, that index less the one within the layers was 0.2 to 0.6 too high, so a large birefringence may be half the real one, and a small one many times too small or of the wrong sign.", "The onsets share the error of HSE06's gap. In our tests on 19 crystals other than halides to which it gave over 6 eV, HSE06 missed the measured gap, mostly an edge of absorption, by 0.65 eV on average, and was usually too narrow.", "The remaining notes are on the crystal's structure and ground state.", "The gap in r²SCAN+rVV10 is typically 20 to 30% too narrow, by our tests."], "structure": {"cell": {"a": 5.94, "b": 7.181, "c": 7.618, "alpha": 89.89, "beta": 72.02, "gamma": 88.76}, "sites": [["Sr", "2i", 0.1729, 0.4488, 0.2158], ["O", "2i", 0.1449, 0.6656, 0.9354], ["O", "2i", 0.1786, 0.669, 0.4989], ["O", "2i", 0.1943, 0.3123, 0.6844], ["O", "2i", 0.4611, 0.3272, 0.903], ["O", "2i", 0.4789, 0.2997, 0.351], ["H", "2i", 0.1123, 0.7931, 0.9797], ["H", "2i", 0.1179, 0.1914, 0.7033], ["H", "2i", 0.153, 0.7935, 0.4576], ["H", "2i", 0.2947, 0.674, 0.8275], ["H", "2i", 0.3053, 0.3112, 0.5523], ["H", "2i", 0.3152, 0.682, 0.5501], ["H", "2i", 0.365, 0.3193, 0.8169], ["H", "2i", 0.4626, 0.7952, 0.1031], ["H", "2i", 0.4549, 0.1701, 0.3283], ["Cl", "2i", 0.1633, 0.0084, 0.2125]], "relaxed_in": "r²SCAN+rVV10", "starting_structure": "a calculated one from the Materials Project"}, "values": {"refractive_index_at_long_wavelengths": 1.55, "electronic_permittivity": 2.42, "refractive_index_at_589_nm": 1.57, "refractive_index_at_589_nm_by_polarisation": {"at 24° from b": 1.56, "perpendicular to the ab plane": 1.57, "at 23° from a": 1.58}, "birefringence_at_long_wavelengths": 0.018, "birefringence_at_589_nm": 0.019, "abbe_number": 63, "onset_of_direct_absorption_at_1_per_μm_eV": 6.51, "onset_above_band_gap_eV": 0.16, "onset_of_direct_absorption_at_10_per_μm_eV": 7.09, "direct_absorption_at_589_nm_per_μm": 0, "efficiency_of_an_ideal_solar_cell_0.5_μm_thick_by_direct_absorption_percent": 0.0}, "ground_state": {"method": "r²SCAN+rVV10", "program": "dft", "energy_above_hull_meV_per_atom": 0, "magnetic_order": "none"}, "notes_on_the_results": {"notes": ["Every transition is moved up by 1.06 eV, which makes the least direct gap 6.35 eV, as in HSE06. That is also its band gap.", "The transition across r²SCAN+rVV10's least direct gap, at Γ, is weak: its Kane energy 2|p|²/m is 0.70 eV, as a mean over polarisations. The first transition at that point whose mean Kane energy is 1 eV or more lies 0.19 eV higher.", "Some polarisation reaches 1 per μm at 6.38 eV, and at 6.89 eV all of them do, a spread of 0.50 eV. The first polarisation lies at 14° from c and the last perpendicular to the ac plane, 82° apart.", "Up to 13 eV, the mean ε₂, smoothed, has peaks of 0.64 at 7.5 eV and 2.9 at 10.4 eV."]}, "run_times": {"this_property": ["HSE06 single point with band energies (32 atoms, 24 k-points, bands at 5 k-points): 28 s on 16 vCPUs (AMD EPYC).", "r²SCAN+rVV10 single point with independent-particle optics, 2 runs (32 atoms, 60 k-points): 16 s (1 k-point for the optics, 62 empty bands) and 2.4 min (87 empty bands) on 16 vCPUs (AMD EPYC).", "Together these used 50 vCPU-minutes."]}}